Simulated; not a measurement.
{"formula": "GdFe3", "space_group": "R-3m", "property": "magnetic ground state among collinear orders", "method": {"name": "r²SCAN", "program": "dft", "known_error": "On metals of V to Ni other than oxides and halides in our tests, it told rightly whether a magnet has a net moment or is an antiferromagnet in 82 of 96, made strong magnets' net moments 14% too large on average, and gave moments to 13 of 22 that have no magnetic order. Its competing phases and elements may have used one too. Put on one zero, their energies agreed within 0.13 meV per atom in nine of ten, but about one magnetic run in fifty ended in another state."}, "notes": ["The moments are spins alone, and a site's is that within a sphere whose radius is about 0.4 of its atom's shortest bond.", "A label such as Gd1 counts that element's sites, in the structure's order.", "The polarisation is averaged over about 0.1 eV.", "Moments that are too large can reverse the polarisation's sign, as they do in iron.", "In our tests r²SCAN made most magnetic metals' net moments too large, a few by over half. A weak moment can be several times too large, and even a large one may not be real."], "caution": "Some of these results are doubtful; see the notes after them.", "values": {"magnetic_order": "ferrimagnetic", "kind_of_order_is_decided_in_this_method": true, "net_moment_μB_per_formula_unit": 0.62, "magnetisation_T": 0.11, "site_moments_μB": {"Gd1": 7.45, "Gd2": 7.58, "Fe1": -2.62, "Fe2": -2.73, "Fe3": -2.72}, "spin_polarisation_at_fermi_level_percent": 54, "list_of_orders": [{"order": "the ground state's order (spins opposed in none of the Fe2–Fe3 pairs at 2.47 Å, none of the Fe1–Fe3 pairs at 2.58 Å, none of the Gd1–Gd2 pairs at 3.49 Å and all of the Fe2–Gd1 pairs at 2.98 Å)", "energy_meV_per_magnetic_atom": -148}, {"order": "spins opposed in none of the Fe2–Fe3 pairs at 2.47 Å, none of the Fe1–Fe3 pairs at 2.58 Å, all of the Gd1–Gd2 pairs at 3.49 Å and none of the Fe2–Gd1 pairs at 2.98 Å", "energy_meV_per_magnetic_atom": -100}, {"order": "spins opposed in none of the Fe2–Fe3 pairs at 2.47 Å, all of the Fe1–Fe3 pairs at 2.58 Å, none of the Gd1–Gd2 pairs at 3.49 Å and all of the Fe2–Gd1 pairs at 2.98 Å", "energy_meV_per_magnetic_atom": -62}, {"order": "parallel spins", "energy_meV_per_magnetic_atom": 0}, {"order": "spins opposed in all of the Fe2–Fe3 pairs at 2.47 Å, none of the Fe1–Fe3 pairs at 2.58 Å, none of the Gd1–Gd2 pairs at 3.49 Å and none of the Fe2–Gd1 pairs at 2.98 Å", "energy_meV_per_magnetic_atom": 31}]}, "measured": ["The measured magnetic order is ferrimagnetic, by magnetometry, on a polycrystal (Kądziołka-Gaweł and Bajorek, Hyperfine Interactions, 2014).", "The measured net moment is 1.61 μB per formula unit, at 2 K, by SQUID magnetometry, on a polycrystal (Kądziołka-Gaweł and Bajorek, Hyperfine Interactions, 2014).", "A real order can be non-collinear, or repeat over a longer distance than any of the few arrangements that are calculated.", "A measured moment includes the orbital part, which a calculation without spin–orbit coupling leaves out.", "Measured: saturation moment per atom 0.4025 μB (2 K, SQUID magnetometry).", "Measured: saturation moment per atom 0.4 μB (PuNi3 type).", "Measured: saturation moment per atom 0.4475 μB.", "Measured: saturation moment per atom 0.468 μB."], "structure": {"cell": {"a": 5.21, "c": 24.441}, "sites": [["Gd", "3a", 0, 0, 0], ["Gd", "6c", 0, 0, 0.1421], ["Fe", "3b", 0, 0, 0.5], ["Fe", "6c", 0, 0, 0.3323], ["Fe", "18h", 0.1684, 0.8316, 0.2533]], "relaxed_in": "r²SCAN", "starting_structure": "a measured one from the Crystallography Open Database"}, "ground_state": {"method": "r²SCAN", "program": "dft", "energy_above_hull_meV_per_atom": 0}, "notes_on_the_results": {"notes": ["By their coarse meshes of k-points, the list's energies can be several meV off.", "Learned potentials relaxed some other structures of this formula and put them higher, and DFT didn't calculate them, so one may still be lower.", "Spins are parallel out to 2.63 Å, and opposed in all of the Fe2–Gd1 pairs at 3.01 Å and in none of the Fe2–Fe2 pairs at 3.01 Å.", "This is the lowest state found from 73 collinear starts. The list's distances and energies, per Gd or Fe atom, are from rougher runs with fewer k-points, on the structure relaxed from parallel spins. With the two compared states relaxed and with the full k-points, this state lies 150 meV per Gd or Fe atom below parallel spins. The list leaves out further states, from −42 up."]}}